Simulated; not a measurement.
{"formula": "EuMnOSe", "space_group": "Cmc2_1", "property": "magnetic ground state among collinear orders", "method": {"name": "r²SCAN", "program": "dft", "known_error": "On insulators without a U in our tests, it told rightly whether a magnet has a net moment or is an antiferromagnet in 124 of 135, missed measured ordered moments by 0.4 μB on average, and gave an order to 9 of 22 that really have none. Its competing phases and elements may have used any of our builds. Put on one zero, their energies agreed within 0.13 meV per atom in nine of ten, but about one magnetic run in fifty ended in another state."}, "notes": ["The moments are spins alone, and a site's is that within a sphere whose radius is about 0.4 of its atom's shortest bond.", "r²SCAN can make the volume of a compound of divalent Eu 5% too small.", "r²SCAN puts europium's filled 4f states too high, so the real gap may be much wider than r²SCAN's."], "caution": "Some of these results are doubtful; see the notes after them.", "structure": {"cell": {"a": 4.029, "b": 13.593, "c": 6.107}, "sites": [["Eu", "4a", 0, 0.159, 0], ["Mn", "4a", 0, 0.4462, 0.1086], ["O", "4a", 0, 0.4332, 0.4333], ["Se", "4a", 0, 0.1618, 0.4971]], "relaxed_in": "r²SCAN", "starting_structure": "a calculated one from the Open Quantum Materials Database"}, "values": {"magnetic_order": "antiferromagnetic", "kind_of_order_is_decided_in_this_method": true, "net_moment_μB_per_formula_unit": 0.0, "site_moments_μB": {"Eu": [6.65, -6.65], "Mn": [3.71, -3.71]}, "list_of_orders": [{"order": "the ground state's order (spins opposed in all of the Mn–Mn pairs at 3.41 Å, all at 4.03 Å, half at 6.57 Å and all of the Eu–Mn pairs at 4.01 Å)", "energy_meV_per_magnetic_atom": -92}, {"order": "spins opposed in all of the Mn–Mn pairs at 3.41 Å, none at 4.03 Å, none at 6.57 Å and all of the Eu–Mn pairs at 4.01 Å", "energy_meV_per_magnetic_atom": -85}, {"order": "spins opposed in all of the Mn–Mn pairs at 3.41 Å, all at 4.03 Å, half at 6.57 Å and none of the Eu–Mn pairs at 4.01 Å", "energy_meV_per_magnetic_atom": -82}, {"order": "Eu opposed to Mn (spins opposed in none of the Mn–Mn pairs at 3.41 Å, none at 4.03 Å, none at 6.57 Å and all of the Eu–Mn pairs at 4.01 Å)", "energy_meV_per_magnetic_atom": -57}, {"order": "parallel spins", "energy_meV_per_magnetic_atom": 0}]}, "ground_state": {"method": "r²SCAN", "program": "dft", "energy_above_hull_meV_per_atom": 16}, "notes_on_the_results": {"notes": ["By their coarse meshes of k-points, the list's energies can be several meV off.", "Mn spins are opposed in all of the Mn–Mn pairs at 3.39 Å and in all at 4.03 Å. Eu spins are opposed in all of the Eu–Eu pairs at 4.03 Å and in half at 4.42 Å.", "This is the lowest state found from 14 collinear starts. The list's distances and energies, per Eu or Mn atom, are from rougher runs with fewer k-points, on the structure relaxed from parallel spins. With the two compared states relaxed and with the full k-points, this state lies 99 meV per Eu or Mn atom below parallel spins. The list leaves out further states, from −73 up. In the list, the state at 0 is a metal.", "In its magnetic order, a distortion shifts atoms by up to 0.01 Å, which is averaged out in the structure that is given."]}}